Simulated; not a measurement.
{"formula": "Ga4Sb3As", "space_group": "P-43m", "property": "point defect", "of": {"defect": "Dy on Ga's site"}, "method": {"name": "HSE06 supercell at one k-point, with the atoms held where r²SCAN+rVV10 left them after a search in PBEsol, and corrected for its size, with the 4f electrons of Dy held in the core, as many as Dy³⁺ has", "program": "VASP 6.6.1, with our DFT code for the band gap and the permittivities, and pydefect 0.10.1 for the correction", "known_error": "This sort of defect wasn't checked systematically, but donors' levels deeper than 0.1 eV were 0.3 eV from measured ones on average, and anion vacancies' 0.5 eV; any level at which the 4f shell of Dy gains or loses an electron is missing, and so is any charge that needs one."}, "notes": ["Charges from +2 to −2 were calculated, in a supercell of 48 atoms whose images lie 10.4 Å apart. There, at one mean-value k-point, away from Γ, VASP relaxed 17 defect structures with PBEsol, and then, with r²SCAN+rVV10, the best at each charge that the defect held. A relaxation stops, often at its first step in the second functional, once it is predicted to gain under 4 meV more in the first or 8 meV in the second, and that gain is counted. One that runs out of steps may have up to 50 meV left. The size correction (after Kumagai and Oba) uses a static permittivity of 14.5, from our DFT code's perturbation theory with r²SCAN. That functional gives this crystal a direct gap of only 0.37 eV, so the permittivity is a rough one, from a coarse k-mesh that avoids the points of high symmetry.", "The 4f electrons of Dy are held in the core, so any band edge, level or trapping that they would bring is left out.", "The remaining notes are on the crystal's structure and ground state.", "With spin–orbit coupling a gap in r²SCAN+rVV10 is usually too narrow, so it needn't be nearer the real one than the gap without."], "caution": "Some of these results are doubtful; see the notes after them.", "values": {"host_band_gap_eV": 0.47, "stable_charges": [0], "transition_levels": []}, "structure": {"cell": {"a": 5.993}, "sites": [["Ga", "4e", 0.241, 0.241, 0.241], ["Sb", "3c", 0, 0.5, 0.5], ["As", "1a", 0, 0, 0]], "relaxed_in": "r²SCAN+rVV10", "starting_structure": "an ordered model of a disordered alloy, made by putting other elements into a structure from the Materials Project or the Crystallography Open Database and relaxing it with the learned potential PET-OMat"}, "ground_state": {"method": "r²SCAN+rVV10", "program": "our DFT code", "energy_above_hull_meV_per_atom": 24, "magnetic_order": "none"}, "notes_on_the_results": {"notes": ["VASP then ran HSE06 on two of the defect's structures and on the perfect cell, with the atoms held. Those are the states that were stable in r²SCAN or might become so, and the hybrid hasn't tested any other charge. The valence-band top is the perfect cell's highest level, moved by r²SCAN's step from its k-point to the true top, and the gap of 0.5 eV is HSE06's by our DFT code. Spin–orbit coupling is left out, and may narrow that gap by up to a few tenths of an eV.", "The defect is neutral at every Fermi level, with no level found in the gap. No positive state was found to be stable in the gap (though the crossing (+1/0) lies only 0.28 eV inside the valence band). No negative state was found to be stable in the gap.", "Counting from the valence-band top, the study from r²SCAN+rVV10's energies, in the same gap, has no level in the gap.", "At a charge of 0, it has 2 As at 2.78 to 3.26 Å, 4 Sb at 2.92 to 3.27 Å and 3 Ga at 2.94 to 2.97 Å, where Ga had 1 As at 2.50 Å and 3 Sb at 2.63 Å, and lies 2.1 Å off the site.", "At a charge of 0 it has moved so far that it is really an interstitial beside a vacancy. An electron that might trap itself beside it wasn't sought. Only the nearest neighbours are listed, so longer bonds may be left out.", "The remaining notes are on the crystal's structure and ground state.", "In r²SCAN+rVV10, a gap as narrow as this crystal's is often half the real one, or less."]}, "run_times": {"this_property": ["Our DFT code, r²SCAN single point, 2 runs (8 atoms): 6 s (54 k-points) and 9 s (256 k-points) on 4 vCPUs (AMD EPYC).", "Our DFT code, r²SCAN single point with band energies, 4 runs (8 atoms): from 7 s (108 k-points, bands at 3 k-points) to 15 s (108 k-points, bands at 51 k-points) on 4 vCPUs (AMD EPYC), summing to 39 s.", "Our DFT code, HSE06 single point with band energies, 2 runs (8 atoms, 5×5×5 k-mesh): 58 s (bands at 3 k-points) and 59 s (bands at 1 k-point) on 16 vCPUs (AMD EPYC).", "Our DFT code, r²SCAN DFPT permittivity and Born charges with their ground state (8 atoms, 54 k-points): 1.9 min on 4 vCPUs (AMD EPYC).", "Our DFT code, r²SCAN DFPT Γ-point phonons with their ground state (8 atoms, 54 k-points): 10 min on 4 vCPUs (AMD EPYC).", "pydefect, finite-size charge corrections, 20 runs: 1 to 3 s each on 4 vCPUs, summing to 40 s.", "Its runs, timed or not, include those on the perfect crystal, and the semilocal search for the defect's structures."]}}